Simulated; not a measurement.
{"formula": "C8H8EuNO9", "space_group": "P-1", "property": "Mössbauer parameters", "of": {"nucleus": "151Eu"}, "method": {"name": "r²SCAN+rVV10", "program": "dft", "known_error": "In our tests its isomer shifts missed 26 measured ones by 1.3 mm/s on average, of a range of 14."}, "notes": ["The parameters are for atoms at rest. Velocities are for the γ ray of 21.54 keV. The coupling is eQVzz, for the ground level's tabulated quadrupole moment Q of +903 mb (Stone, IAEA, INDC(NDS)-0833, 2021).", "The isomer shift is against EuF₃, from the density at the nucleus by a straight line that is fitted to the measured shifts of 26 sites. It spreads the shifts of Eu(II) about half as widely again as they are measured. For Eu(III) it has held only in oxides and a fluoride. Beside Cl and Br, r²SCAN left that ion partly divalent, and its shift 4 mm/s too low. We haven't compared this nucleus's calculated couplings with measured ones.", "Spin–orbit coupling is left out, which can move the gradients at and beside Eu. In our tests it moved some heavy elements' by next to nothing, and Bi's in Bi₂Se₃ by over half.", "The gradients are those of the magnetic state, whose order, uneven filling of the orbitals or slight distortion can give a site a gradient or an asymmetry that the structure's symmetry forbids.", "The remaining notes are on the crystal's structure and ground state.", "r²SCAN puts Eu's filled 4f levels too high, which narrows the gap of a compound of divalent Eu or closes it, and its volume can be 5% too small. It also binds trivalent Eu too weakly, by about 0.6 eV for each Eu atom beyond its usual error, in our test against measurement.", "Beside the open 4f shell of trivalent Ce, Eu or Yb, the gap in r²SCAN+rVV10 usually opens at the 4f levels, and was 4 to 8 times too narrow in our tests on five oxides.", "r²SCAN+rVV10 can choose the wrong magnetic order, or give one to a crystal that really has none."], "caution": "The crystal's structure or ground state is in some doubt; see the notes after the results.", "values": {"sites": {"Eu": {"isomer_shift_mm_per_s": 0.7, "quadrupole_coupling_mm_per_s": null}}}, "structure": {"cell": {"a": 6.883, "b": 8.057, "c": 10.181, "alpha": 77.93, "beta": 73.65, "gamma": 92.36}, "sites": [["N", "2i", 0.1096, 0.2322, 0.0442], ["H", "2i", 0.015, 0.4275, 0.9156], ["H", "2i", 0.2087, 0.0327, 0.1624], ["H", "2i", 0.2424, 0.6878, 0.4368], ["H", "2i", 0.2994, 0.6876, 0.7095], ["H", "2i", 0.3241, 0.0484, 0.7198], ["H", "2i", 0.3521, 0.902, 0.9557], ["H", "2i", 0.4136, 0.6447, 0.5668], ["H", "2i", 0.4269, 0.6947, 0.3053], ["Eu", "2i", 0.2293, 0.3599, 0.3179], ["C", "2i", 0.0899, 0.312, 0.9187], ["C", "2i", 0.0961, 0.9577, 0.4704], ["C", "2i", 0.1393, 0.337, 0.6633], ["C", "2i", 0.1651, 0.2468, 0.8011], ["C", "2i", 0.2006, 0.086, 0.0576], ["C", "2i", 0.2629, 0.0988, 0.8121], ["C", "2i", 0.279, 0.0184, 0.9426], ["C", "2i", 0.4657, 0.5902, 0.0015], ["O", "2i", 0.0406, 0.298, 0.1543], ["O", "2i", 0.0352, 0.4611, 0.6607], ["O", "2i", 0.0965, 0.8045, 0.5312], ["O", "2i", 0.2259, 0.2789, 0.5591], ["O", "2i", 0.234, 0.0446, 0.3682], ["O", "2i", 0.3612, 0.6122, 0.1179], ["O", "2i", 0.347, 0.6191, 0.3925], ["O", "2i", 0.4243, 0.6498, 0.6591], ["O", "2i", 0.4782, 0.3004, 0.1128]], "relaxed_in": "r²SCAN+rVV10", "starting_structure": "a measured one from the Crystallography Open Database"}, "ground_state": {"method": "r²SCAN+rVV10", "program": "dft", "energy_above_hull_meV_per_atom": 198, "magnetic_order": "ferromagnetic", "kind_of_order_is_decided_in_this_method": false}, "notes_on_the_results": {"notes": ["At Eu the calculation gives a quadrupole coupling eQVzz of +5.92 mm/s, from Vzz = +4.71 at 89° to its shortest bond (to O) and η = 0.30, with Vzz in 10²¹ V/m².", "No quadrupole coupling is given as a value, since the f shell isn't half full, and this calculation can't be relied on for which of its orbitals are filled.", "No hyperfine field is given, since in our tests at Eu and Gd its contact part was 3 to 8 times the whole measured field.", "The remaining notes are on the crystal's structure and ground state.", "The crystal's relaxation moved far from the starting structure.", "Its Eu has a moment of about 6 μB, which marks it as trivalent, or nearly so. The real trivalent ion has no moment in its ground state, since its orbital moment, which is left out here, cancels its spin. r²SCAN+rVV10 also puts its one empty majority-spin 4f level at or just above the Fermi level, which closes any real gap or makes it far too narrow.", "The magnetic order is undecided, since the lowest states are too close to rank with confidence.", "The gap depends on the order: in r²SCAN+rVV10 and on the same k-points, another state, with opposed spins and no net moment, has a gap that is 0.07 eV wider."]}, "run_times": {"this_property": ["r²SCAN+rVV10 single point with electric field gradients (54 atoms, 84 k-points, spin-polarised): 4.3 min on 16 vCPUs (AMD EPYC)."]}}